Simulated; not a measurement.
{"formula": "Ba2In3Ga4Al", "space_group": "P-4m2", "property": "relaxed structure and formation energy", "method": {"name": "r²SCAN", "program": "dft", "known_error": "On alloys and other crystals with few anions or none in our tests, it missed measured formation enthalpies by 0.05 eV per atom and volumes by 1.5% on average. Its competing phases and elements may have used any of our builds. Put on one zero, their energies agreed within 0.13 meV per atom in nine of ten, but about one magnetic run in fifty ended in another state."}, "notes": ["A learned potential took the relaxation's first steps, and DFT finished it. No distortion of lower symmetry was looked for, except any that an order of spins or orbitals brings, so the crystal may be unstable against one.", "The hull is built from a list of measured and predicted phases of these elements, in the same method. Most of those were relaxed by a learned potential and then loosely by DFT, which in a few left the potential's cell as it was.", "The states at the Fermi level are averaged over about 0.1 eV.", "A label such as In1 counts that element's sites, in the structure's order.", "Our list of phases has no other structure of this formula, so none was compared."], "structure": {"cell": {"a": 4.74, "c": 11.305}, "sites": [["Ba", "2g", 0, 0.5, 0.2506], ["In", "1a", 0, 0, 0], ["In", "2g", 0, 0.5, 0.6305], ["Ga", "1c", 0.5, 0.5, 0.5], ["Ga", "1d", 0, 0, 0.5], ["Ga", "2g", 0, 0.5, 0.8719], ["Al", "1b", 0.5, 0.5, 0]], "relaxed_in": "r²SCAN", "before_relaxation": {"source": "a calculated one from the Alexandria database", "space_group": "P-4m2", "cell": {"a": 4.808, "c": 11.356}, "sites": [["Ba", "2g", 0, 0.5, 0.2515], ["In", "1a", 0, 0, 0], ["In", "2g", 0, 0.5, 0.6292], ["Ga", "1c", 0.5, 0.5, 0.5], ["Ga", "1d", 0, 0, 0.5], ["Ga", "2g", 0, 0.5, 0.8733], ["Al", "1b", 0.5, 0.5, 0]]}}, "values": {"formation_energy_eV_per_atom": -0.456, "energy_above_hull_meV_per_atom": 37, "cohesive_energy_eV_per_atom": 3.08, "band_gap_eV": 0.0, "states_at_fermi_level_per_eV_per_atom": 0.25, "unenhanced_sommerfeld_coefficient_mJ_per_K2_per_mol_of_atoms": 0.6, "density_g_per_cm3": 6.05, "volume_Å3_per_atom": 25.4, "magnetic_order": "none", "dimensions_of_bonding": 3, "is_polar": false, "nearest_neighbours_Å": {"In–Ga": 2.73, "Ga–Al": 2.78, "Ba–In": 3.61}, "neighbours": {"Ba": "6 In (4 at 3.61 and 2 at 3.69 Å), 8 Ga (4 at 3.63 and 4 at 3.68 Å) and 2 Al at 3.69 Å", "In1": "4 Ga at 2.78 Å, 4 Al at 3.35 Å and 4 Ba at 3.69 Å [distorted cuboctahedron]", "In2": "5 Ga (1 at 2.73 and 4 at 2.79 Å) and 4 Ba at 3.61 Å", "Ga1 and Ga2": "4 In at 2.79 Å, 4 Ga at 3.35 Å and 4 Ba at 3.68 Å", "Ga3": "3 In (1 at 2.73 and 2 at 2.78 Å), 2 Al at 2.78 Å and 4 Ba at 3.63 Å", "Al": "4 Ga at 2.78 Å, 4 In at 3.35 Å and 4 Ba at 3.69 Å [distorted cuboctahedron]"}, "lowest_mixture_of_other_formulas": [{"formula": "BaGa4", "space_group": "I4/mmm", "share_of_atoms": 0.375, "formation_energy_eV_per_atom": -0.509, "structure_is_from": "the Materials Project"}, {"formula": "BaIn4", "space_group": "I4/mmm", "share_of_atoms": 0.375, "formation_energy_eV_per_atom": -0.513, "structure_is_from": "the Materials Project"}, {"formula": "BaGa2Al2", "space_group": "I4/mmm", "share_of_atoms": 0.25, "formation_energy_eV_per_atom": -0.438, "structure_is_from": "the Materials Project"}], "energy_above_that_mixture_meV_per_atom": 37}, "notes_on_the_results": {"notes": ["The formation energy is relative to bcc Ba, tetragonal In, α-Ga and fcc Al.", "No moments survive from a start with parallel spins.", "Its electrons could fill whole bands, but these overlap the next by at least 0.74 eV."]}, "run_times": {"relaxation_and_ground_state": ["The learned potential PET-MAD, first guess at the structure, which DFT may not use (10 atoms): 13 s on 4 vCPUs (AMD EPYC).", "r²SCAN single point, 4 runs (10 atoms): from 10 s (128 k-points, light settings) to 24 s (384 k-points) on 4 vCPUs (AMD EPYC), summing to 64 s.", "r²SCAN relaxation (10 atoms, 144 k-points, 4 steps): 24 s on 4 vCPUs (AMD EPYC).", "r²SCAN relaxation (10 atoms, 384 k-points, 4 steps): 14 s on 16 vCPUs (AMD EPYC).", "r²SCAN single point with band energies, 2 runs (10 atoms, 196 k-points): 15 s (bands at 101 k-points) and 21 s (bands at 288 k-points) on 16 vCPUs (AMD EPYC).", "r²SCAN single point with band energies, 2 runs (10 atoms, 196 k-points): 17 s (bands at 47 k-points) and 30 s (bands at 60 k-points) on 4 vCPUs (AMD EPYC).", "Together these used 23 vCPU-minutes."]}}